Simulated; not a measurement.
{"what": "the Ge 2p and O 1s XPS lines at a defect", "defect": "a vacancy of O", "place": "2.5 Å into the amorphous GeO₂ from interface 2, Ge(001) under GeO₂", "stack": "GeO₂ on Ge(001)", "series": ["XPS lines: the O vacancy in a stack of GeO₂ on Ge(001), by its depth at interface 2, Ge(001) under GeO₂"], "model": "The clean cell has 193 atoms and is 11.4 × 11.4 Å in the plane. It repeats 18 Å of Ge and 11 Å of amorphous GeO₂, with no vacuum. In the plane the Ge has r²SCAN's lattice constant (a = 5.677 Å). The film is one small, fully bonded network of about 3.6 g/cm³, which stands in for the glass. The channel's atoms with one, two and three bonds to O number 4, 4 and 0 at interface 1, and 1, 4 and 3 at interface 2. The cell is one of 48 networks that were annealed by switching bonds under a model of springs, with six H atoms on chosen sorts of site. The learned potential PET-MAD relaxed the lowest, and r²SCAN chose among eight for a low energy, a clean gap, a small field in the channel and a usual density. The cell was aged until 47 anneals and pushes with PET-MAD proposed nothing that r²SCAN put 0.01 eV lower. r²SCAN then relaxed its atoms and its period. A real interface has many local structures, and this is only one.", "method": "XPS binding energies by ΔSCF in VASP 6.6.1, with plane waves to 420 eV and PAW potentials, in the screened hybrid HSE06, the meta-GGA r²SCAN and the GGA PBEsol, each self-consistent. A binding energy is the total energy with one core electron taken from one atom, less the ground state's, with the atoms held. The valence electrons relax about the hole. The hole is spherical and has no spin, and the other core electrons are frozen, so there are no multiplets, spin–orbit splittings, satellites or widths. The structures were relaxed beforehand in our DFT code's HSE06. The runs have the one k-point (¼, ¼, ¼). The electron leaves the cell, and the hole's periodic images are removed by this study's own solution of Komsa and Pasquarello's model, with the layers' calculated optical permittivities. That leaves a lone hole at its nearest interface, with the thick layer on each side going on for ever, and with any layer of under 8.5 Å between them as it is. No layer has free carriers. The defect has the lowest form that a search found near its site, from starts that were built by rule or proposed by learned potentials. It's named as it was built, and its bonds show what it became. Only a few of the added and near atoms have a hole. Most near ones were picked for a bond to an added atom or for the largest change of their potential in our DFT code, so they aren't typical. Each charge has the spin that a search for lower electronic states found in our DFT code, and keeps it with the hole. Of the charges that stayed at the defect, those given are up to three that HSE06 has lowest as the Fermi level crosses the gap of Ge, with the one at its top, and the neutral one of a bare O vacancy. None under −4 was tried, and those over +4 only for some impurities and added protons. The defect's own images are removed by that model too, with static permittivities, and its cell is lined up with the clean stack at the far atoms. The PAW files are Ge_d_GW, H and O. VASP's warning from BRMIX comes once, as a charged cell's run starts from neutral atoms' densities, and is harmless there. Where mixing didn't settle, a run went on by direct minimisation, and any error from FEXCP is that first try's.", "known_errors": "Against measurements, this study's HSE06 values (r²SCAN's at metals) were off on average by 0.32 eV (28.4%) in 55 shifts of atoms at interfaces or defects (with the right sign in 50 of the 51 of 0.3 eV or more), 0.33 eV (12.1%) in 16 shifts between layers (with the right sign in 16 of the 16 of 0.3 eV or more) and 0.42 eV (42% of a typical shift of 1 eV) in 38 lines counted from another element's or from a metal's Fermi level. Our marks are 25% with nine right signs in ten for each of the first two groups, and 0.5 eV for the third. By those, the first misses. Without GeO₂'s values, whose miss led us to change Ge's PAW file, the first group was 0.29 eV (26.6%) off, and the first misses. 49 more measured values have no calculated one. A measured peak's assignment to a bonding is itself often inferred, and some were measured on another shell, as Ga's and Ge's 3d. Of the shifts in the first two groups, Ge's 5 were 0.70 eV (39%) off, too small; O's 12 were 0.50 eV (32.1%) off. As a test of the frozen core, HSE06's shifts between gas molecules were set against all-electron ΔSCF in PySCF: Ge 2p was, on average over 4 shifts, 0.04 eV (1%) too large; O 1s was, on average over 15 shifts, 0.02 eV (1%) off. In r²SCAN, a cell of twice the area moved six shifts in three clean stacks by up to 0.04 eV (4% of a shift of 1 eV), and a 4 × 4 mesh of k-points by up to 0.01. A shift between two layers includes this model's interface dipole. Its error can only be judged from the band offsets, which have the functional's own error too. In our DFT code's HSE06 its barrier for holes from Ge into amorphous GeO₂, as a mean over its interfaces, is 0.64 eV (16%) under the median of 3 laboratories' measurements, which span 0.9 eV. Over this study's defects the size checks average 0.02, 0.03 and 0.07 eV at charges 0, ±1 and ±2 (about 9, 3 and 6% of the initial-state changes), though far-reaching forms have none. At ±3 and ±4, where few have one, the correction for the defect's images averages 0.4 eV (25%). No higher charge has one, so those are the least sure. ", "notes": ["A hole and its periodic images can pull an empty level under the filled ones, and the lowest state then has electrons in that level, which sudden photoemission need not put there. Where that happened or was likely, or the run didn't settle, the value is instead that of the state which direct minimisation reaches from the ground state's orbitals, with no empty bands, of which VASP warns. That is so in HSE06 and r²SCAN for Ge125 in the clean stack, and in PBEsol for Ge124 in the clean stack, O166 in the clean stack and Ge113 in the clean stack, and in HSE06, r²SCAN and PBEsol for Ge110 in the clean stack.", "No value is given where the hole pulls an empty level under the filled ones, and draws electrons into it, which sudden photoemission need not do. That is so in PBEsol for Ge125 in the clean stack, and in r²SCAN and PBEsol for Ge110 in charge 0 and Ge113 in charge 0.", "No value is given where a run didn't converge or gave no result. That is so in HSE06 for Ge110 in charge 0 and Ge113 in charge 0."], "conventions": "A shift is positive where the binding energy is higher, and counts from a layer's mean line in the clean stack: Ge 2p from that of the Ge and O 1s from that of the amorphous GeO₂. A mean line is that of the layer's regular inner atoms, with their mean initial state and the mean screening of up to three of them. A shift's initial-state part is that of the core's Kohn–Sham level in the ground state, and its final-state part is the rest, which comes from how the hole is screened. Each binding energy is calculated as a difference from the same line in a gas, and put on an absolute scale by the measured O 1s at 539.9 eV in H₂O (as given in Huang, J. Chem. Theory Comput., 20, 7990, 2024). A shift uses no measured value. The valence edge of Ge is its bulk's, at the layer's middle in the clean stack, in each functional's own bands, and a crystal's includes spin–orbit coupling. Its distance from this cell's last filled level is our DFT code's, with r²SCAN's for PBEsol. A measurement from the Fermi level is higher by that level's height over the edge. An IAO charge is an atom's charge in our DFT code's intrinsic atomic orbitals, in HSE06, without the hole. Atoms keep their numbers in the clean stack. A depth counts from the plane that divides two layers, which an interface's own atoms can lie on either side of. Both interfaces are Ge(001) under GeO₂. Added atoms follow the last. A change is an atom's binding energy with the defect, less its own in the clean stack. Places in Å count from the defect's centre, with z across the layers. A size check is what a cell of twice the area, relaxed again, would add to a line's initial-state part, going by the potential at that atom in our DFT code's HSE06. The values don't include it.", "mean_lines_of_the_clean_stack": [{"line": "Ge 2p", "layer": "Ge", "inner_atoms": 65, "of_which_a_hole_counts_in_the_mean": 1, "shift_eV": "the zero", "Ge 2p binding energy from the valence edge of Ge, less that of gaseous GeH₄ from the vacuum, eV": {"HSE06": -7.53, "r²SCAN": -7.45, "PBEsol": -7.22}, "standard_deviation_of_their_initial_state_shifts_in_PBEsol_eV": 0.04, "slope_of_the_layer's_initial_state_shifts_along_z_in_PBEsol_eV_per_nm": -0.03, "part of the line that is screening by the other layers, in the continuum model, eV": 0.02}, {"line": "Ge 2p", "layer": "amorphous GeO₂", "inner_atoms": 11, "of_which_a_hole_counts_in_the_mean": 3, "shift_eV": {"HSE06": 2.38, "r²SCAN": 2.33, "PBEsol": 2.14}, "Ge 2p binding energy from the valence edge of Ge, less that of gaseous GeH₄ from the vacuum, eV": {"HSE06": -5.15, "r²SCAN": -5.12, "PBEsol": -5.09}, "standard_deviation_of_their_initial_state_shifts_in_PBEsol_eV": 0.16, "slope_of_the_layer's_initial_state_shifts_along_z_in_PBEsol_eV_per_nm": -0.06, "part of the line that is screening by the other layers, in the continuum model, eV": -0.22}, {"line": "O 1s", "layer": "amorphous GeO₂", "inner_atoms": 24, "of_which_a_hole_counts_in_the_mean": 3, "shift_eV": "the zero", "O 1s binding energy from the valence edge of Ge, eV": {"HSE06": 531.34, "r²SCAN": 531.52, "PBEsol": 531.73}, "standard_deviation_of_their_initial_state_shifts_in_PBEsol_eV": 0.15, "slope_of_the_layer's_initial_state_shifts_along_z_in_PBEsol_eV_per_nm": -0.06, "part of the line that is screening by the other layers, in the continuum model, eV": -0.24}], "the_same_atoms_in_the_clean_stack": [{"atom": "Ge110", "place": "4.0 Å into the amorphous GeO₂ from interface 2", "bonds_angstrom": {"O153": 1.75, "O191": 1.758, "O166": 1.768, "O193": 1.8}, "iao_charge": 1.68, "Ge 2p shift, eV": {"HSE06": 2.7, "r²SCAN": 2.64, "PBEsol": 2.42}, "parts_of_PBEsol's_shift_eV": {"initial_state": 0.53, "final_state": 1.89}}, {"atom": "Ge113", "place": "2.0 Å into the amorphous GeO₂ from interface 2", "bonds_angstrom": {"O132": 1.73, "O173": 1.738, "O162": 1.744, "O191": 1.754}, "iao_charge": 1.65, "Ge 2p shift, eV": {"HSE06": 2.12, "r²SCAN": 2.07, "PBEsol": 1.89}, "parts_of_PBEsol's_shift_eV": {"initial_state": 0.13, "final_state": 1.76}}, {"atom": "O177", "place": "3.0 Å into the amorphous GeO₂ from interface 2", "bonds_angstrom": {"Ge130": 1.72, "Ge103": 1.734}, "bond_angles_degrees": [141], "iao_charge": -0.83, "O 1s shift, eV": {"HSE06": -0.4, "r²SCAN": -0.38, "PBEsol": -0.36}, "parts_of_PBEsol's_shift_eV": {"initial_state": -0.34, "final_state": -0.02}}], "with_the_defect": [{"charge": "0", "net_spin_moment_mu_B": 0, "Fermi levels at which our DFT code's HSE06 has it lowest of the charges that stayed at the defect, in eV over the valence edge of Ge where that layer comes nearest, in a gap of 0.67 eV": [0.0, 0.67], "place": "2.6 Å into the amorphous GeO₂ from interface 2", "new_bonds_angstrom": {"Ge110–Ge113": 2.62}, "atoms_with_a_hole": [{"atom": "Ge110", "which": "1.6 Å from the defect's centre", "place": "3.9 Å into the amorphous GeO₂ from interface 2", "bonds_angstrom": {"O153": 1.777, "O166": 1.788, "O193": 1.836, "Ge113": 2.619}, "iao_charge": 1.28, "size_check_eV": 0.0}, {"atom": "Ge113", "which": "1.5 Å from the defect's centre", "place": "2.3 Å into the amorphous GeO₂ from interface 2", "bonds_angstrom": {"O132": 1.75, "O173": 1.762, "O162": 1.778, "Ge110": 2.619}, "iao_charge": 1.25, "size_check_eV": -0.01}, {"atom": "O177", "which": "2.6 Å from the defect's centre", "place": "2.8 Å into the amorphous GeO₂ from interface 2", "bonds_angstrom": {"Ge130": 1.737, "Ge103": 1.75}, "bond_angles_degrees": [135], "iao_charge": -0.84, "O 1s shift, eV": {"HSE06": -0.2, "r²SCAN": -0.19, "PBEsol": -0.18}, "parts_of_PBEsol's_shift_eV": {"initial_state": -0.06, "final_state": -0.12}, "change_eV": {"HSE06": 0.21, "r²SCAN": 0.19, "PBEsol": 0.18}, "parts_of_PBEsol's_change_eV": {"initial_state": 0.28, "final_state": -0.1}, "size_check_eV": 0.01}], "near_atoms_angstrom": {"Ge113": [-1.4, 0.35, 0.27], "Ge110": [0.35, -0.75, -1.34], "O173": [-1.95, -1.15, 1.01], "O153": [1.18, -2.18, -0.67], "O177": [1.53, 2.06, -0.22], "O162": [-1.76, 1.71, 1.36], "O193": [-1.1, -1.22, -2.36], "O166": [1.59, -0.05, -2.4], "O132": [-2.7, 0.56, -0.88], "O142": [-0.76, 2.71, -1.51], "O178": [3.15, 0.19, 0.99], "O174": [0.4, 0.25, 3.33], "Ge130": [2.81, 1.89, 0.95], "Ge125": [-2.7, -0.49, -2.29], "Ge103": [0.83, 3.38, -1.12], "Ge111": [-1.77, -2.2, 2.39], "Ge116": [2.42, -3.22, 0.01]}, "PBEsol's initial-state changes of the near atoms' lines, with no hole, eV": {"Ge113 2p": 0.08, "Ge110 2p": 0.03, "O173 1s": -0.06, "O153 1s": 0.03, "O177 1s": 0.28, "O162 1s": -0.07, "O193 1s": -0.13, "O166 1s": -0.08, "O132 1s": -0.13, "O142 1s": 0.13, "O178 1s": 0.03, "O174 1s": 0.05, "Ge130 2p": 0.1, "Ge125 2p": -0.13, "Ge103 2p": 0.15, "Ge111 2p": -0.01, "Ge116 2p": 0.04}}], "median minutes for one hole on 32 CPUs, with each functional starting from the last one's orbitals": {"PBEsol": 7.2, "r²SCAN": 12.6, "HSE06": 69.8}, "run_times": ["single points of the ground state in VASP, in PBEsol, then r²SCAN, then HSE06, 2 runs (192 to 193 atoms): 4,497 to 6,441 s each on 32 vCPUs (AMD EPYC).", "single points with a core hole in VASP, in PBEsol, then r²SCAN, then HSE06, 13 runs (192 to 193 atoms): 3,429 to 19,117 s each on 32 vCPUs (AMD EPYC, Intel Xeon).", "single points in VASP, with no result as it passed its time limit: 43,204 s on 32 vCPUs (AMD EPYC).", "single points with a core hole and no empty bands in VASP, from PBEsol's ground state, in PBEsol, then r²SCAN, then HSE06, 3 runs (193 atoms): 17,667 to 20,409 s each on 32 vCPUs (AMD EPYC).", "single points with a core hole and no empty bands in VASP, from PBEsol's ground state, in PBEsol, 3 runs (193 atoms): 553 to 823 s each on 32 vCPUs (AMD EPYC, Intel Xeon).", "single points with a core hole and no empty bands in VASP, from PBEsol's ground state, in PBEsol, then r²SCAN, 2 runs (192 atoms): 1,355 to 2,513 s each on 32 vCPUs (AMD EPYC)."]}